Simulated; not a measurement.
{"formula": "NbSi", "space_group": "P2_12_12_1", "property": "electric field gradients and quadrupole couplings", "method": {"name": "r²SCAN", "program": "dft", "known_error": "In our tests on 74 crystals, 83 quadrupole couplings of various elements lay typically 10% from the measured ones, and within 25% four times in five, though small ones can be far off."}, "notes": ["The gradients are for atoms at rest. Vzz is the tensor's principal value of largest size. A coupling is the size of eQVzz/h, for the isotope's tabulated quadrupole moment Q (Stone, IAEA, INDC(NDS)-0833, 2021). A site's number counts its element's sites in the structure's order."], "caution": "Some of these results are doubtful; see the notes after them.", "values": {"sites": {"Nb1": {"Vzz_1e21_V_per_m2": 2.42, "asymmetry": 0.74, "Vzz_axis": "towards a neighbouring Si", "isotope": "93Nb", "quadrupole_coupling_size_MHz": 18.8, "highest_NQR_line_MHz": 2.98}, "Nb2": {"Vzz_1e21_V_per_m2": 6.36, "asymmetry": 0.15, "Vzz_axis": "at 69° to its shortest bond (to Si)", "isotope": "93Nb", "quadrupole_coupling_size_MHz": 49.2, "highest_NQR_line_MHz": 8.19}, "Si1": {"Vzz_1e21_V_per_m2": 4.5, "asymmetry": 0.39}, "Si2": {"Vzz_1e21_V_per_m2": 4.1, "asymmetry": 0.66}}}, "structure": {"cell": {"a": 5.008, "b": 5.407, "c": 9.291}, "sites": [["Nb", "4a", 0.1188, 0.1146, 0.223], ["Nb", "4a", 0.1252, 0.3855, 0.551], ["Si", "4a", 0.112, 0.5076, 0.8159], ["Si", "4a", 0.1455, 0.887, 0.4709]], "relaxed_in": "r²SCAN", "starting_structure": "a calculated one from the Alexandria database"}, "ground_state": {"method": "r²SCAN", "program": "dft", "energy_above_hull_meV_per_atom": 110, "magnetic_order": "none"}, "notes_on_the_results": {"notes": ["By Löwdin's projections, Nb1's d orbitals hold 4.49 electrons, and dxy + dx²−y² − (dxz + dyz)/2 − dz² is +0.08, with z along the axis of Vzz; Nb2's d orbitals hold 4.43 electrons, and dxy + dx²−y² − (dxz + dyz)/2 − dz² is +0.09, with z along the axis of Vzz. These counts move charge from anions to cations, so they compare only between sites with like neighbours, and to about 0.03 electron. A positive imbalance makes Vzz more positive, but uneven p orbitals, which aren't counted, often outweigh it.", "At Si1 and Si2, a coarser mesh of k-points may change the gradient by up to a quarter, or by 0.04 × 10²¹ V/m² where it is small.", "The remaining notes are on the crystal's structure and ground state.", "Another structure of this formula, one from Alexandria in space group Cmcm, lies 68 meV per atom below the crystal."]}, "run_times": {"this_property": ["r²SCAN single point with electric field gradients, 2 runs (16 atoms): 10 s (392 k-points) and 25 s (720 k-points) on 16 vCPUs.", "r²SCAN single point (16 atoms, 392 k-points): 32 s on 16 vCPUs (Intel Xeon).", "Together these used 18 vCPU-minutes."]}}